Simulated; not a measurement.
{"formula": "Ca4Bi2N", "space_group": "I4/mmm", "property": "Bader charges", "method": {"name": "r²SCAN+rVV10, with Bader's analysis of the density", "program": "our DFT code", "known_error": "In our tests on over 100 crystals, our DFT code's and VASP's mean charges of an element differed by 0.01 e in the median, and by about 0.3 e at most, in perchlorates, where our DFT code's match a calculation with all the electrons."}, "notes": ["Sites are numbered by element in the order of the structure's list, and are given only where an element's atoms differ by 0.05 e or more.", "A Bader charge is not an oxidation state: in a salt it's usually smaller, and in an alloy it also counts how the atoms share the space.", "Our own script averages the atoms' charges, and gives any maximum of the density on a bond between two like atoms of a non-metal or metalloid to those atoms.", "Electrons between the atoms, as in an electride, count as an atom's unless the density has a maximum there.", "The values leave out spin–orbit coupling."], "structure": {"cell": {"a": 4.806, "c": 16.148}, "sites": [["Ca", "4c", 0, 0.5, 0], ["Ca", "4e", 0, 0, 0.1553], ["Bi", "4e", 0, 0, 0.3571], ["N", "2a", 0, 0, 0]], "relaxed_in": "r²SCAN+rVV10", "starting_structure": "a calculated one from the Alexandria database"}, "values": {"mean_charges_e": {"Ca": 1.38, "Bi": -1.8, "N": -1.94}, "charges_of_unlike_sites_e": {"Ca1": 1.36, "Ca2": 1.41}, "mean_basin_volumes_Å3": {"Ca": 14.6, "Bi": 54.3, "N": 19.2}}, "ground_state": {"method": "r²SCAN+rVV10", "program": "our DFT code", "energy_above_hull_meV_per_atom": 56, "magnetic_order": "none"}, "run_times": {"this_property": ["Our DFT code, r²SCAN+rVV10 single point with Bader charges (7 atoms, 512 k-points): 19 s on 4 vCPUs (AMD EPYC)."]}}